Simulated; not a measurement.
{"formula": "Na2MgGeO4", "space_group": "Pc", "property": "infrared spectrum", "method": {"name": "r²SCAN, from the harmonic vibrations at Γ and the Born charges", "program": "dft", "known_error": "In our tests of r²SCAN on 200 measured infrared and Raman lines of 41 crystals, half of the frequencies were within 1.6% and nine in ten within 7%, soft ones worst, but no intensity was compared with a measurement."}, "notes": ["By symmetry, the optical modes are 22A′ + 23A″, seen in both Raman and infrared spectra.", "Only a few kinds of bond are examined in naming a mode's motion, so it may also stretch others.", "The lines are at their harmonic, transverse frequencies. Stability away from Γ wasn't calculated. Intensities are areas, averaged over directions and for a mole of the formula as it's written. A relative one has the largest as 100. Brackets give the direction of the field that is absorbed. Only the main shares of the kinetic energy are given.", "The remaining notes are on the crystal's structure and ground state.", "The gap in r²SCAN is typically 20 to 30% too narrow, by our tests."], "caution": "Some of these results are doubtful; see the notes after them.", "values": {"infrared_active_lines": 45, "strongest_line_cm-1": 738, "its_intensity_km_per_mol": 476, "total_intensity_km_per_mol": 3265, "highest_polar_longitudinal_frequency_cm-1": 816, "lines": [{"frequency_cm-1": 110, "symmetry": "A″ (∥ b)", "relative_intensity": 0, "raman_active": true, "kinetic_energy": "O 38%, Ge 36%, Na 24%"}, {"frequency_cm-1": 122, "symmetry": "A′ (⊥ b)", "relative_intensity": 0, "raman_active": true, "kinetic_energy": "Na 38%, O 30%, Ge 24%"}, {"frequency_cm-1": 125, "symmetry": "A″ (∥ b)", "relative_intensity": 0, "raman_active": true, "kinetic_energy": "O 40%, Na 32%"}, {"frequency_cm-1": 152, "symmetry": "A″ (∥ b)", "relative_intensity": 0, "raman_active": true, "kinetic_energy": "Na 36%, Ge 35%, O 26%"}, {"frequency_cm-1": 152, "symmetry": "A′ (⊥ b)", "relative_intensity": 0, "raman_active": true, "kinetic_energy": "Na 39%, Ge 30%, O 30%"}, {"frequency_cm-1": 164, "symmetry": "A″ (∥ b)", "relative_intensity": 0, "raman_active": true, "kinetic_energy": "Na 84%"}, {"frequency_cm-1": 181, "symmetry": "A′ (⊥ b)", "relative_intensity": 0, "raman_active": true, "kinetic_energy": "Na 52%, O 35%"}, {"frequency_cm-1": 185, "symmetry": "A″ (∥ b)", "relative_intensity": 0, "raman_active": true, "kinetic_energy": "Na 56%, O 33%"}, {"frequency_cm-1": 194, "symmetry": "A′ (⊥ b)", "relative_intensity": 14, "raman_active": true, "kinetic_energy": "Na 85%"}, {"frequency_cm-1": 203, "symmetry": "A″ (∥ b)", "relative_intensity": 0, "raman_active": true, "kinetic_energy": "Na 58%, O 30%"}, {"frequency_cm-1": 205, "symmetry": "A′ (⊥ b)", "relative_intensity": 8, "raman_active": true, "kinetic_energy": "Na 86%"}, {"frequency_cm-1": 213, "symmetry": "A″ (∥ b)", "relative_intensity": 11, "raman_active": true, "kinetic_energy": "Na 72%"}, {"frequency_cm-1": 217, "symmetry": "A′ (⊥ b)", "relative_intensity": 3, "raman_active": true, "kinetic_energy": "Na 69%"}, {"frequency_cm-1": 220, "symmetry": "A″ (∥ b)", "relative_intensity": 1, "raman_active": true, "kinetic_energy": "Na 39%, O 33%, Ge 22%"}, {"frequency_cm-1": 236, "symmetry": "A′ (⊥ b)", "relative_intensity": 14, "raman_active": true, "kinetic_energy": "Na 64%, O 18%, Ge 16%"}, {"frequency_cm-1": 245, "symmetry": "A″ (∥ b)", "relative_intensity": 2, "raman_active": true, "kinetic_energy": "Na 43%, O 34%"}, {"frequency_cm-1": 246, "symmetry": "A′ (⊥ b)", "relative_intensity": 3, "raman_active": true, "kinetic_energy": "O 51%, Na 40%"}, {"frequency_cm-1": 254, "symmetry": "A″ (∥ b)", "relative_intensity": 0, "raman_active": true, "kinetic_energy": "Na 50%, O 45%"}, {"frequency_cm-1": 275, "symmetry": "A′ (⊥ b)", "relative_intensity": 2, "raman_active": true, "kinetic_energy": "O 49%, Na 39%"}, {"frequency_cm-1": 295, "symmetry": "A″ (∥ b)", "relative_intensity": 5, "raman_active": true, "kinetic_energy": "O 49%, Na 44%"}, {"frequency_cm-1": 305, "symmetry": "A′ (⊥ b)", "relative_intensity": 0, "raman_active": true, "kinetic_energy": "O 71%"}, {"frequency_cm-1": 317, "symmetry": "A″ (∥ b)", "relative_intensity": 9, "raman_active": true, "kinetic_energy": "O 50%, Mg 30%"}, {"frequency_cm-1": 321, "symmetry": "A′ (⊥ b)", "relative_intensity": 9, "raman_active": true, "kinetic_energy": "O 60%, Mg 26%"}, {"frequency_cm-1": 333, "symmetry": "A′ (⊥ b)", "relative_intensity": 23, "raman_active": true, "kinetic_energy": "O 46%, Ge 31%, Mg 21%"}, {"frequency_cm-1": 336, "symmetry": "A′ (⊥ b)", "relative_intensity": 21, "raman_active": true, "kinetic_energy": "O 39%, Mg 36%, Ge 15%"}, {"frequency_cm-1": 350, "symmetry": "A″ (∥ b)", "relative_intensity": 0, "raman_active": true, "kinetic_energy": "O 79%"}, {"frequency_cm-1": 357, "symmetry": "A″ (∥ b)", "relative_intensity": 5, "raman_active": true, "kinetic_energy": "O 40%, Mg 29%, Ge 24%"}, {"frequency_cm-1": 380, "symmetry": "A′ (⊥ b)", "relative_intensity": 4, "raman_active": true, "kinetic_energy": "O 88%"}, {"frequency_cm-1": 383, "symmetry": "A″ (∥ b)", "relative_intensity": 51, "raman_active": true, "kinetic_energy": "O 60%, Mg 24%"}, {"frequency_cm-1": 404, "symmetry": "A′ (⊥ b)", "relative_intensity": 4, "raman_active": true, "kinetic_energy": "O 80%"}, {"frequency_cm-1": 426, "symmetry": "A″ (∥ b)", "relative_intensity": 2, "raman_active": true, "kinetic_energy": "O 71%, Mg 18%"}, {"frequency_cm-1": 456, "symmetry": "A″ (∥ b)", "relative_intensity": 23, "raman_active": true, "kinetic_energy": "O 56%, Mg 36%"}, {"frequency_cm-1": 475, "symmetry": "A′ (⊥ b)", "relative_intensity": 57, "raman_active": true, "kinetic_energy": "O 53%, Mg 35%"}, {"frequency_cm-1": 489, "symmetry": "A′ (⊥ b)", "relative_intensity": 13, "raman_active": true, "kinetic_energy": "O 53%, Mg 39%"}, {"frequency_cm-1": 509, "symmetry": "A″ (∥ b)", "relative_intensity": 5, "raman_active": true, "kinetic_energy": "O 57%, Mg 38%"}, {"frequency_cm-1": 513, "symmetry": "A′ (⊥ b)", "relative_intensity": 73, "raman_active": true, "kinetic_energy": "O 57%, Mg 35%"}, {"frequency_cm-1": 536, "symmetry": "A″ (∥ b)", "relative_intensity": 4, "raman_active": true, "kinetic_energy": "O 66%, Mg 25%"}, {"frequency_cm-1": 718, "symmetry": "A′ (⊥ b)", "relative_intensity": 27, "raman_active": true, "kinetic_energy": "O 83%, Ge 15%", "motion": "stretches Ge–O"}, {"frequency_cm-1": 727, "symmetry": "A′ (⊥ b)", "relative_intensity": 76, "raman_active": true, "kinetic_energy": "O 85%", "motion": "stretches Ge–O"}, {"frequency_cm-1": 729, "symmetry": "A″ (∥ b)", "relative_intensity": 100, "raman_active": true, "kinetic_energy": "O 84%, Ge 15%", "motion": "stretches Ge–O"}, {"frequency_cm-1": 738, "symmetry": "A′ (⊥ b)", "relative_intensity": 100, "raman_active": true, "kinetic_energy": "O 85%", "motion": "stretches Ge–O"}, {"frequency_cm-1": 742, "symmetry": "A″ (∥ b)", "relative_intensity": 2, "raman_active": true, "kinetic_energy": "O 85%", "motion": "stretches Ge–O"}, {"frequency_cm-1": 766, "symmetry": "A″ (∥ b)", "relative_intensity": 4, "raman_active": true, "kinetic_energy": "O 86%", "motion": "stretches Ge–O"}, {"frequency_cm-1": 772, "symmetry": "A′ (⊥ b)", "relative_intensity": 4, "raman_active": true, "kinetic_energy": "O 99%", "motion": "stretches Ge–O"}, {"frequency_cm-1": 788, "symmetry": "A″ (∥ b)", "relative_intensity": 5, "raman_active": true, "kinetic_energy": "O 92%", "motion": "stretches Ge–O"}]}, "structure": {"cell": {"a": 5.33, "b": 5.625, "c": 8.89, "beta": 126.78}, "sites": [["Na", "2a", 0, 0.1731, 0], ["Na", "2a", 0.2534, 0.3204, 0.7554], ["Mg", "2a", 0.7367, 0.3165, 0.2499], ["Ge", "2a", 0.4853, 0.1833, 0.5027], ["O", "2a", 0.1305, 0.2072, 0.4749], ["O", "2a", 0.4243, 0.2938, 0.2982], ["O", "2a", 0.5942, 0.1187, 0.031], ["O", "2a", 0.7715, 0.3477, 0.704]], "relaxed_in": "r²SCAN", "starting_structure": "a calculated one from the Materials Cloud three-dimensional crystals database, as copied in the data set Massive Atomic Diversity"}, "ground_state": {"method": "r²SCAN", "program": "dft", "energy_above_hull_meV_per_atom": 0, "magnetic_order": "none"}, "notes_on_the_results": {"notes": ["The second strongest line, at 729 cm⁻¹, is 100% as strong as the strongest, so a small error could make them change places.", "The Born charges, as means over directions and each element's atoms, are 1.04 for Na, 1.88 for Mg, 2.82 for Ge and −1.69 for O. A line's dipole needn't follow from the mean Born charges, since their principal values run from −2.33 to −1.29 for O."]}, "run_times": {"this_property": ["r²SCAN DFPT Γ-point phonons, permittivity and Born charges with their ground state (16 atoms, 48 k-points, further k-points of its own for the field's response): 2.4 min on 4 vCPUs (Intel Xeon 6975P-C)."]}}